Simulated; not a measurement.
{"formula": "Ga3Al2", "space_group": "P-1", "property": "orbital make-up of the electronic states", "method": {"name": "r²SCAN, with Löwdin's projections of the states", "program": "our DFT code", "known_error": "In our tests on 61 crystals, our DFT code and VASP agreed within 0.05 eV on a centre and 1 point on a share nine times in ten, but another choice of orbitals often changes a share by 10 to 60% of itself, and typically moves a centre by 0.1 eV, or by 0.3 for an early metal's d and 0.7 for a metal's p."}, "notes": ["Our DFT code projects the states on free atoms' orbitals, made orthogonal by Löwdin's method, and our own script averages over energy, so counts and shares are approximate.", "A shell's centre is the mean energy of the middle 80% of its filled states, over all its element's atoms, and its marks are the means around their 10% and 90% points. Its count includes its share of the bonds, so a formally empty shell has one too.", "Energies are from the Fermi level, and states are counted down to −17 eV. A shell may have gaps between its marks, so its centre is a mean and needn't be a level. Weight in a distant band can pull a mark far out, and the centre too.", "Densities of states are of both spins, and are converged to about 5%, except beside narrow peaks and in dips. Those at the Fermi level are averaged over about 0.1 eV, so beside a steep edge they take in its tail.", "The rest of the states lies in shells that aren't named, such as most elements' outer s, or in no orbital, as between the atoms."], "caution": "The crystal's structure or ground state is in some doubt; see the notes after the results.", "structure": {"cell": {"a": 5.004, "b": 5.452, "c": 7.211, "alpha": 83.07, "beta": 74.31, "gamma": 63.69}, "sites": [["Ga", "2i", 0.0098, 0.2345, 0.0422], ["Ga", "2i", 0.2459, 0.7668, 0.5405], ["Ga", "2i", 0.4055, 0.1872, 0.2503], ["Al", "2i", 0.1332, 0.3071, 0.6469], ["Al", "2i", 0.441, 0.6936, 0.1454]], "relaxed_in": "r²SCAN", "starting_structure": "a calculated one from the Alexandria database"}, "values": {"filled_shells": {"Ga 4s": {"electrons_per_atom": 1.2, "centre_eV": -5.55, "lower_mark_eV": -10.3, "upper_mark_eV": -1.1}, "Ga 4p": {"electrons_per_atom": 2.0, "centre_eV": -4.37, "lower_mark_eV": -9.3, "upper_mark_eV": -0.8}, "Al 3p": {"electrons_per_atom": 1.9, "centre_eV": -4.78, "lower_mark_eV": -9.8, "upper_mark_eV": -0.9}}, "states_at_the_fermi_level_per_eV_per_atom": 0.36, "mean_states_per_eV_per_atom_in_ranges_from_the_fermi_level": {"−1.5 to 0 eV": 0.35, "−0.3 to 0 eV": 0.36, "0 to 0.3 eV": 0.36, "0 to 1.5 eV": 0.38}, "shares_at_the_fermi_level_percent": {"Ga 4p": 42, "Al 3p": 23, "Ga 4s": 18, "the rest": 17}, "states_at_the_fermi_level_per_eV_per_atom_of_its_element": {"Ga 4s": 0.11, "Ga 4p": 0.25, "Al 3p": 0.21}}, "ground_state": {"method": "r²SCAN", "program": "our DFT code", "energy_above_hull_meV_per_atom": 114, "magnetic_order": "none"}, "notes_on_the_results": {"notes": ["Within 1.5 eV of the Fermi level the density of states, per eV and atom and averaged over about 0.1 eV, is highest (0.40) at +1.20 eV. Within 1.5 eV of the Fermi level it is lowest (0.34) at −0.35 eV.", "The remaining notes are on the crystal's structure and ground state.", "The crystal's relaxation began in space group P1 with 10 atoms in the primitive cell, and ended within 0.03 Å of the higher symmetry of space group P-1.", "Started from a learned potential's guess instead, DFT relaxes the crystal into another form, with space group P-1 and 16.81 Å³ per atom, which is 5 meV per atom lower."]}, "run_times": {"this_property": ["Our DFT code, r²SCAN single point with density of states (10 atoms, 280 k-points, 2,100-point k-mesh for the density of states): 87 s on 16 vCPUs (AMD EPYC)."]}}